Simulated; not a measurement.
{"conductor": "Nb (bcc)", "space_group": "Im-3m (229)", "shape": "a free-standing wire along [110]", "atoms_in_the_bare_cut's_repeat": "Nb4", "nominal_diameter_nm_at_r²SCAN's_lattice": 0.45, "series": ["The wires of Nb (bcc) along [110]"], "about": "The ballistic conductance counts the channels that are open along the current, with the atoms at rest. It's the most that this perfect periodic structure could pass, with ideal contacts, and isn't a resistivity: a real line conducts far less once it's longer than a mean free path, and roughness can scatter its surface's states most.", "method": "Plane-wave PAW DFT in VASP, in r²SCAN, PBEsol, RPBE and PBEsol+SOC, at 450 eV, with the datasets Nb_pv, about 11 Å of vacuum and no dipole correction. The structure is r²SCAN's, and in PBEsol and RPBE it's scaled evenly to that method's own bulk volume, without being relaxed again. PBEsol+SOC adds spin–orbit coupling to PBEsol's converged potential, without further self-consistency. The self-consistent run, which gives the work function, has a Gaussian smearing of 0.06 eV, and k-points that span 150 Å or more. In its fixed potential we took the bands and their slopes at 59 k-points in r²SCAN, on a mesh that is 10 times as fine near the Fermi level. Our own script then continued each level linearly across its cell of that mesh, found the chemical potential at 300 K, and averaged the number of open channels over the electrons' energies. The bulk's values are calculated likewise, along the same direction. The nominal diameter and cross-section are those of a cylinder that holds the conductor's atoms at the bulk's mean volume for an atom. The excess energy is at 0 K, over as much of the bulk crystal as its atoms make. 1 fΩ m² is 10⁻¹⁵ Ω m², and one quantum is 77.5 µS.", "structure_found_by": "Of the round cuts of about this diameter through the crystal, we took the one that breaks the fewest bonds for its girth, by a count of bonds and not by DFT. It keeps r²SCAN's bulk lattice along its axis, in the shortest repeat. PBEsol relaxed all its atoms, both as cut and from a shaken start with no symmetry. The shaken one ended no lower, to within 4 meV, so r²SCAN then relaxed the other. Longer repeats and other packings weren't searched, so it needn't be the lowest form, and a real wire might reconstruct or break up. r²SCAN's relaxation has 0.1 eV of smearing, and k-points that span 40 Å or more. With those it also tried a start with parallel moments and one with mixed signs. No moment of 0.1 μB stayed that lowers the cell by 3 meV. r²SCAN's final run at that structure had no spin and a conductance along [110] of 2.95 per fΩ m². Another start ended 185 meV lower, with a largest moment of 0.00 μB and a conductance along [110] of 0.958 per fΩ m². We then relaxed it once more, from that other start, with the final run's settings, and with each stage taking the last one's density. It then lay 185 meV below the first of those two states. The results are all at this last structure, where the other methods have no spin, unless one of several starts with parallel or mixed moments ended over 3 meV lower, and a gain of under 30 meV held on denser k-points (PBEsol+SOC had no such start). Another magnetic order may be lower still.", "tests": "Our sums gave free electrons' exact conductance within 1% in one, two and three dimensions, but they can miscount at a node or a small gap, usually upwards, unless the mesh there is very fine. Several metals' bulk conductances are within about 1% of those that a second code, our DFT code, gave by another method, and CoSi's and CuAl2's within 3%. A finer mesh moved most tested bulks' by at most about 1%. In six wires, of Cu, Ru, Mo, NiAl, CoSi and NbAs, a cutoff of 600 eV, 5 Å more vacuum or denser k-points in the self-consistent run moved r²SCAN's conductance by at most 1.3%, its excess energy by 0.2% and its work function by 0.09 eV (2%). Two other settings matter more. ", "lab_check": "The conductance hasn't been checked against measurements. The work functions missed our check, on 24 clean faces of ten elements, in films of 1.5 nm or more, against Derry, Kern and Worth's recommended values (as arXiv:1902.07811 quotes them). On average r²SCAN's were 0.28 eV (5.9%) off, PBEsol's 0.20 eV (4.2%) and RPBE's 0.41 eV (8.7%), mostly too low, where our mark was 5%. Their changes between faces were 38 to 43% off, against a mark of 35%, though about 89% had the right sign.", "doubts": ["Some of these results are doubtful; see the notes after them."], "results": {"r²SCAN": {"ballistic_conductance_along": {"[110]": {"in_quanta_of_2e2_over_h": 1.97, "per_area_of_the_cross_section_per_fOhm_m2": 0.98, "the_bulk's_per_fOhm_m2": 1.85, "over_the_bulk's": 0.531, "quanta_with_the_chemical_potential_shifted_by_eV": {"-0.2": 1.86, "-0.1": 1.99, "+0.1": 2.0, "+0.2": 1.98}, "conductivity_over_the_bulk's_if_all_states_had_one_lifetime": 0.499}}, "density_of_states_at_the_chemical_potential_per_eV_and_atom_of_the_conductor": 0.609, "the_bulk's_density_of_states": 1.43, "work_function_eV": 3.56, "excess_energy_eV_per_atom": 2.582, "excess_energy_per_nominal_surface_J_m2": 2.52, "moments_in_the_atoms'_spheres_muB": "under 0.01"}, "PBEsol": {"lengths_scaled_by": 0.9894, "ballistic_conductance_along": {"[110]": {"in_quanta_of_2e2_over_h": 5.72, "per_area_of_the_cross_section_per_fOhm_m2": 2.9, "the_bulk's_per_fOhm_m2": 1.91, "over_the_bulk's": 1.52, "quanta_with_the_chemical_potential_shifted_by_eV": {"-0.2": 5.48, "-0.1": 5.94, "+0.1": 3.88, "+0.2": 3.83}, "conductivity_over_the_bulk's_if_all_states_had_one_lifetime": 1.31}}, "density_of_states_at_the_chemical_potential_per_eV_and_atom_of_the_conductor": 1.85, "the_bulk's_density_of_states": 1.44, "work_function_eV": 3.64, "excess_energy_eV_per_atom": 2.74, "excess_energy_per_nominal_surface_J_m2": 2.73}, "RPBE": {"lengths_scaled_by": 1.0061, "ballistic_conductance_along": {"[110]": {"in_quanta_of_2e2_over_h": 5.79, "per_area_of_the_cross_section_per_fOhm_m2": 2.84, "the_bulk's_per_fOhm_m2": 1.83, "over_the_bulk's": 1.55, "quanta_with_the_chemical_potential_shifted_by_eV": {"-0.2": 5.94, "-0.1": 5.99, "+0.1": 4.23, "+0.2": 3.99}, "conductivity_over_the_bulk's_if_all_states_had_one_lifetime": 1.39}}, "density_of_states_at_the_chemical_potential_per_eV_and_atom_of_the_conductor": 1.94, "the_bulk's_density_of_states": 1.55, "work_function_eV": 3.4, "excess_energy_eV_per_atom": 2.292, "excess_energy_per_nominal_surface_J_m2": 2.21}, "PBEsol+SOC": {"lengths_scaled_by": 0.9894, "ballistic_conductance_along": {"[110]": {"in_quanta_of_2e2_over_h": 5.72, "per_area_of_the_cross_section_per_fOhm_m2": 2.9, "the_bulk's_per_fOhm_m2": 1.91, "over_the_bulk's": 1.52, "quanta_with_the_chemical_potential_shifted_by_eV": {"-0.2": 5.38, "-0.1": 5.92, "+0.1": 3.92, "+0.2": 3.82}, "conductivity_over_the_bulk's_if_all_states_had_one_lifetime": 1.31}}, "density_of_states_at_the_chemical_potential_per_eV_and_atom_of_the_conductor": 1.85, "the_bulk's_density_of_states": 1.45}}, "agreement_on_the_conductance_per_area": {"[110]": {"range_across_methods_as_percent_of_their_mean": 80, "it_is": "above the bulk's in some methods, and below it in others"}}, "inside_the_wire": {"about": "In r²SCAN. The shares of the conductance along [110] weigh each state by its projections on the atoms' spheres, which favour d orbitals.", "a_bond_joins_atoms_of_the_ideal_cut_within_A": 3.45, "percent_of_the_bulk's_bonds_lost": 64, "mean_change_in_a_bond's_length_percent": -8.1, "widest_distance_across_between_nuclei_A": 2.4, "percent_of_atoms_that_lost_a_bond": 100, "percent_of_the_conductance_on_those": 100}, "structure_in_r²SCAN": {"repeat_A": [[4.695, 0.0, 0.0]], "currents'_directions": {"[110]": [1.0, 0.0, 0.0]}, "atoms_A": [["Nb", 0.0, 4.323, 5.171], ["Nb", 2.347, 2.627, 5.171], ["Nb", 2.347, 4.323, 6.867], ["Nb", 0.0, 2.627, 6.867]]}, "notes_on_the_results": {"doubts": ["r²SCAN's lower state has almost no moments in the atoms' spheres, as its spin cancels within each.", "It has moments in r²SCAN, unlike the bulk in these runs. r²SCAN tends to overestimate a metal's moments, so they may be too large or spurious.", "Only r²SCAN's values are of a state with spin, as the other methods' final runs have none, which is part of their spread.", "In r²SCAN two starts ended in different states of the spins, and this is the lowest that we found."]}, "run_times": ["r²SCAN relaxation of a bulk crystal, in VASP, 2 runs (1 atoms): 17 to 34 s each on 16 vCPUs (AMD EPYC).", "r²SCAN bands of a bulk crystal, in VASP (1 atoms): 292 s on 16 vCPUs (Intel Xeon).", "PBEsol relaxation of a bulk crystal, in VASP, 2 runs (1 atoms): 4 to 11 s each on 16 vCPUs (AMD EPYC).", "PBEsol bands of a bulk crystal, in VASP (1 atoms): 96 s on 16 vCPUs (AMD EPYC).", "RPBE relaxation of a bulk crystal, in VASP, 2 runs (1 atoms): 6 to 15 s each on 16 vCPUs (AMD EPYC, Intel Xeon).", "RPBE bands of a bulk crystal, in VASP (1 atoms): 129 s on 16 vCPUs (AMD EPYC).", "PBEsol bands with spin–orbit coupling of a bulk crystal, in VASP (1 atoms): 426 s on 16 vCPUs (AMD EPYC).", "PBEsol relaxation of a wire, in VASP, 2 runs (4 atoms): 42 to 59 s each on 16 vCPUs (Intel Xeon).", "r²SCAN relaxation of a wire, in VASP (4 atoms): 50 s on 16 vCPUs (AMD EPYC).", "r²SCAN single point of a wire, in VASP, 5 runs (4 atoms): 97 to 1,203 s each on 16 vCPUs (AMD EPYC, Intel Xeon).", "r²SCAN bands of a wire, in VASP, 2 runs (4 atoms): 440 to 2,658 s each on 16 vCPUs (Intel Xeon).", "r²SCAN single point of a bulk crystal, in VASP (1 atoms): 111 s on 16 vCPUs (Intel Xeon).", "PBEsol bands of a wire, in VASP, 2 runs (4 atoms): 125 to 138 s each on 16 vCPUs (AMD EPYC, Intel Xeon).", "PBEsol single point of a bulk crystal, in VASP (1 atoms): 116 s on 16 vCPUs (AMD EPYC).", "RPBE bands of a wire, in VASP, 2 runs (4 atoms): 165 to 217 s each on 16 vCPUs (AMD EPYC, Intel Xeon).", "RPBE single point of a bulk crystal, in VASP (1 atoms): 159 s on 16 vCPUs (AMD EPYC).", "PBEsol bands with spin–orbit coupling of a wire, in VASP, 2 runs (4 atoms): 609 to 1,064 s each on 16 vCPUs (Intel Xeon).", "r²SCAN relaxation and then bands of a wire, in VASP (4 atoms): 3,048 s on 16 vCPUs (Intel Xeon).", "PBEsol single point of a wire, in VASP, 4 runs (4 atoms): 67 to 277 s each on 16 vCPUs (AMD EPYC, Intel Xeon).", "RPBE single point of a wire, in VASP, 4 runs (4 atoms): 94 to 349 s each on 16 vCPUs (AMD EPYC, Intel Xeon)."]}